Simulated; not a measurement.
{"formula": "Cs2CeCd3F12", "space_group": "R-3m", "property": "effective masses", "method": {"name": "r²SCAN without spin–orbit coupling or phonons, as the bare bands' conductivity masses, averaged over each edge's carriers at 300 K", "program": "The DFT code and BoltzTraP2 26.3.1", "known_error": "Our tests don't cover masses that fail their checks, or that are from a gap under 0.1 eV."}, "notes": ["Carrier masses, by BoltzTraP2 on the DFT code's bands in r²SCAN without spin–orbit coupling, whose gap is 1.17 eV. They are averaged over the carriers in all of a band edge's valleys at 300 K, with one relaxation time. The figures in these notes are only a guide, and aren't given as values.", "Values are capped at 50 mₑ. A heavier mass is only rough, and the interpolation's noise can make it far too light.", "The remaining notes are on the crystal's structure and ground state.", "The gap of a halide in r²SCAN is typically 25 to 35% too narrow, by our tests."], "caution": "Some of these results are doubtful; see the notes after them.", "structure": {"cell": {"a": 7.966, "c": 20.972}, "sites": [["Cs", "6c", 0, 0, 0.4088], ["Ce", "3a", 0, 0, 0], ["Cd", "9d", 0.5, 0, 0.5], ["F", "18h", 0.1291, 0.8709, 0.9416], ["F", "18h", 0.1386, 0.8614, 0.1874]], "relaxed_in": "r²SCAN", "starting_structure": "a calculated one from the Alexandria database"}, "values": {"electron_mass_mₑ": null, "hole_mass_mₑ": null}, "ground_state": {"method": "r²SCAN", "program": "dft", "energy_above_hull_meV_per_atom": 93, "magnetic_order": "none"}, "notes_on_the_results": {"notes": ["Electrons, whose edge lies at Γ: over 48000 mₑ in all directions. Their density-of-states mass, with all bands and valleys, is 34.5 mₑ. At the edge's own wavevector, the next band lies 0.26 eV higher. Among the states within 0.1 eV of the edge, that vertical distance is no smaller.", "Holes, whose edge lies at Γ: 0.94 mₑ in the ab plane and over 16000 along c, with a harmonic mean of 1.40. Their density-of-states mass, with all bands and valleys, is 3.16 mₑ. At the edge's own wavevector, the next band lies 1.08 eV lower. Among the states within 0.1 eV of the edge, that vertical distance falls to about 0.92 eV.", "The interpolation failed our checks on a uniform k-mesh of 162 points, so these masses are from one of 9,261, with any finer points near the band edges.", "These masses aren't settled, since they fail our usual checks: the electrons' interpolated slopes are too far from the calculated ones."]}, "run_times": {"this_property": ["r²SCAN single point with band energies, 6 runs (18 atoms, 3×3×3 k-mesh): from 12 s (bands at 2 k-points) to 31 s (bands at 24 k-points) on 4 vCPUs (Intel Xeon), summing to 2.1 min.", "r²SCAN single point with band energies, 33 runs (18 atoms, 3×3×3 k-mesh): from 7 s (bands at 49 k-points) to 1.9 min (bands at 950 k-points) on 16 vCPUs (Intel Xeon), summing to 27 min.", "BoltzTraP2, band interpolation and Boltzmann transport, 3 runs (18 atoms, 5 bands): from 4 s (154 irreducible k-points) to 27 s (1,345 irreducible k-points) on 4 vCPUs (AMD EPYC), summing to 38 s.", "BoltzTraP2, band interpolation and Boltzmann transport, 2 runs (18 atoms, 5 bands): 2.5 min (3,572 irreducible k-points) and 14 min (9,069 irreducible k-points) on 32 vCPUs (Intel Xeon).", "Together these used 16 vCPU-hours."]}}